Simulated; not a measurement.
{"formula": "Ca3FeAlSi3O12", "space_group": "Ia-3", "property": "magnetic ground state among collinear orders", "method": {"name": "r²SCAN+U (U = 2.5 eV on Fe)", "program": "dft", "known_error": "On oxides and halides with a U in our tests, it told rightly whether a magnet has a net moment or is an antiferromagnet in 158 of 184, missed measured ordered moments by 0.3 μB on average, and gave an order to 10 of 11 that really have none. Its competing phases and elements may have used any of our builds. Put on one zero, their energies agreed within 0.13 meV per atom in nine of ten, but about one magnetic run in fifty ended in another state."}, "notes": ["The moments are spins alone, and a site's is that within a sphere whose radius is about 0.4 of its atom's shortest bond.", "A label such as O1 counts that element's sites, in the structure's order.", "In our tests on oxides, the gap in r²SCAN with a U missed measured ones by 0.5 eV on average, and was about as often too wide as too narrow."], "caution": "Some of these results are doubtful; see the notes after them.", "structure": {"cell": {"a": 11.958}, "sites": [["Ca", "24d", 0.1226, 0, 0.25], ["Fe", "8a", 0, 0, 0], ["Al", "8b", 0.25, 0.25, 0.25], ["Si", "24d", 0.3707, 0, 0.25], ["O", "48e", 0.0423, 0.0494, 0.6555], ["O", "48e", 0.0985, 0.2054, 0.2855]], "relaxed_in": "r²SCAN+U (U = 2.5 eV on Fe)", "starting_structure": "a calculated one from the Materials Project"}, "values": {"magnetic_order": "antiferromagnetic", "kind_of_order_is_decided_in_this_method": true, "net_moment_μB_per_formula_unit": 0.0, "site_moments_μB": {"Fe": [4.05, -4.05], "O1": [0.08, -0.08]}, "list_of_orders": [{"order": "the ground state's order (spins opposed in all of the Fe–Fe pairs at 5.98 Å)", "energy_meV_per_magnetic_atom": -5.1}, {"order": "spins opposed in 2/3 of the Fe–Fe pairs at 5.98 Å", "energy_meV_per_magnetic_atom": -3.4}, {"order": "spins opposed in half of the Fe–Fe pairs at 5.98 Å", "energy_meV_per_magnetic_atom": -2.5}, {"order": "spins opposed in 1/3 of the Fe–Fe pairs at 5.98 Å", "energy_meV_per_magnetic_atom": -1.7}, {"order": "parallel spins", "energy_meV_per_magnetic_atom": 0}]}, "ground_state": {"method": "r²SCAN+U", "program": "dft", "energy_above_hull_meV_per_atom": 3}, "notes_on_the_results": {"notes": ["By their coarse meshes of k-points, the list's energies can be several meV off.", "Spins are opposed in all of the Fe–Fe pairs at 5.98 Å and in none at 8.46 Å. The spins form alternating (111) layers, 3.5 Å apart.", "This is the lowest state found from six collinear starts. The list's distances and energies, per Fe, are from rougher runs with fewer k-points, on the structure relaxed from parallel spins. With the full k-points, and relaxed only where that promised a gain, this state lies 5.1 meV per Fe below parallel spins. Relaxing this order promised next to no gain, so its structure is the one to which the parallel start relaxed. The list leaves out the state without moments, which lies at +2806."]}}